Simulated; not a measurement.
{"material": "amorphous Nb₀.₉Ga₀.₁O₂.₄ on InGaAs₂", "family": "amorphous insulators on silicon, germanium and other cubic channels", "design": {"channel": "InGaAs2", "host": "Nb", "guest": "Ga", "share": 0.1, "nitrogen": 0}, "what": "one cell of amorphous Nb₀.₉Ga₀.₁O₂.₄", "formula": "Ga3Nb27O72", "method": "Quenched from the melt with the learned potential PET-MAD, which also gave the vibrations, and relaxed with its cell in r²SCAN (our DFT code). The gap with vibrations is from one snapshot, so its difference from the gap at rest is noisy. A gap is at Γ. It passes over one filled level for every 20 anions, and up to as many empty ones that are spread over fewer than ten atoms. Our DFT code is version 0.2.0, and VASP is version 6.6.1, in our patched build r10. PET-MAD gives forces in two ways, as the gradient of its energy and by a quicker direct prediction, which needn't agree with it. This cell was quenched with the gradient, and the glasses in the method's own check against measurements with the direct forces. The optical permittivity is from r²SCAN in VASP.", "check_against_measurements": {"summary": "This method failed its check, against internal photoemission from one group on 12 channels and photoemission from seven groups on silicon. Between channels, a change in the insulator's conduction edge over the channel's valence edge was 0.68 eV off (root mean square), where 0.5 was allowed and predicting no change gives 0.70. A change of insulator was 0.69 eV off for electrons, against 0.64, and 0.87 for holes, against 0.92. Without silica, both were about twice as far off as predicting no change. Against internal photoemission, the conduction edges of insulators other than silica lay 0.5 eV too low on silicon, on average, and 0.5 eV too high on germanium. Barriers for holes were 0.7 eV too high on average, and Al₂O₃'s and HfO₂'s on silicon 0.9 to 2.3 eV too high. Nine of the alloy channels weren't compared, SiGe among them. The channel's gap, which the barrier for electrons subtracts, is unchecked, as are the density, the permittivity and the bonds.", "properties": {}}, "caveats": ["By our own rule, a cell is partly crystallised if its cations' strongest Bragg peak is over half a perfect crystal's. Glassy ones have 0.15 to 0.4 of it, and some lie between.", "The hybrid's gaps of these glasses can miss those of real films by about 2 eV either way. Silica's is 9.9 eV against a measured 8.9 (Afanas'ev and Stesmans, 2000)."], "quench_ps": 13.8, "partly_crystallised": false, "density_g_cm3": 3.587, "optical_permittivity_zz": 3.652, "gap_ev": {"r2scan": 3.54, "hse06": 4.559, "dielectric_dependent_pbe0": 5.54, "dielectric_dependent_pbe0_with_vibrations": 4.93}, "cations": {"Ga": {"anions_around": 4.333, "median_bond_angstrom": 1.88}, "Nb": {"anions_around": 5.148, "median_bond_angstrom": 1.923}}, "largest_force_left_ev_angstrom": 0.035, "structure_from_learned_potential": {"lattice_angstrom": [[12.134, 0.0, 0.0], [0.0, 12.134, 0.0], [0.0, 0.0, 12.134]], "sites_fractional": [["O", 0.9483, 0.9915, 0.344], ["Nb", 0.7437, 0.1431, 0.5124], ["Nb", 0.1079, 0.8134, 0.5253], ["O", 0.5023, 0.7572, 0.8505], ["Nb", 0.6377, 0.8266, 0.1941], ["O", 0.8071, 0.8402, 0.2524], ["O", 0.2427, 0.8539, 0.4783], ["Nb", 0.0233, 0.0874, 0.4287], ["O", 0.7175, 0.467, 0.8052], ["O", 0.983, 0.1107, 0.732], ["Nb", 0.269, 0.2775, 0.755], ["O", 0.6132, 0.7977, 0.3755], ["O", 0.104, 0.8171, 0.6948], ["O", 0.1245, 0.9862, 0.8466], ["O", 0.3251, 0.7433, 0.0461], ["Nb", 0.9114, 0.4017, 0.0899], ["O", 0.7664, 0.4272, 0.1526], ["O", 0.3851, 0.9531, 0.9284], ["Nb", 0.8617, 0.8517, 0.3868], ["O", 0.3897, 0.2518, 0.057], ["O", 0.6284, 0.9731, 0.2692], ["Nb", 0.0163, 0.9599, 0.7345], ["O", 0.8627, 0.9595, 0.0139], ["O", 0.5481, 0.1126, 0.9003], ["O", 0.5599, 0.4343, 0.6297], ["O", 0.3408, 0.168, 0.8265], ["O", 0.8391, 0.2937, 0.6939], ["O", 0.1736, 0.0452, 0.4216], ["O", 0.8876, 0.2706, 0.0326], ["O", 0.7857, 0.1652, 0.3498], ["Nb", 0.7796, 0.8742, 0.9271], ["O", 0.8172, 0.7147, 0.4634], ["Nb", 0.3702, 0.8058, 0.9175], ["O", 0.4771, 0.0739, 0.1165], ["O", 0.5128, 0.5046, 0.2168], ["O", 0.3077, 0.6218, 0.2677], ["O", 0.6126, 0.0863, 0.4434], ["Nb", 0.1836, 0.6664, 0.7188], ["O", 0.793, 0.1304, 0.8873], ["Nb", 0.8051, 0.5605, 0.4546], ["O", 0.3581, 0.3505, 0.2672], ["O", 0.2538, 0.0855, 0.0312], ["O", 0.4395, 0.9491, 0.4345], ["O", 0.1033, 0.5847, 0.8197], ["O", 0.1706, 0.4315, 0.3759], ["Nb", 0.6574, 0.5319, 0.1931], ["Nb", 0.1057, 0.4316, 0.8767], ["O", 0.1561, 0.2283, 0.6672], ["O", 0.8972, 0.8963, 0.7971], ["Nb", 0.6963, 0.3737, 0.6833], ["Nb", 0.3038, 0.972, 0.3645], ["O", 0.0625, 0.4333, 0.0205], ["Nb", 0.1346, 0.1099, 0.945], ["O", 0.7007, 0.5196, 0.3491], ["O", 0.5887, 0.8596, 0.6052], ["Nb", 0.0386, 0.3816, 0.3771], ["O", 0.3413, 0.1087, 0.2906], ["O", 0.7653, 0.9439, 0.4686], ["Nb", 0.6737, 0.123, 0.2574], ["O", 0.0108, 0.3429, 0.5353], ["O", 0.9152, 0.1477, 0.5327], ["O", 0.6486, 0.5605, 0.0168], ["O", 0.1414, 0.2539, 0.8867], ["O", 0.6312, 0.2545, 0.7563], ["Nb", 0.5965, 0.9186, 0.4575], ["Nb", 0.4216, 0.4937, 0.6005], ["O", 0.5622, 0.2347, 0.2503], ["O", 0.0268, 0.9556, 0.567], ["Ga", 0.3492, 0.7421, 0.198], ["O", 0.9837, 0.3928, 0.2247], ["Nb", 0.412, 0.2231, 0.2085], ["Nb", 0.983, 0.2607, 0.6603], ["O", 0.939, 0.5099, 0.407], ["Ga", 0.8624, 0.1159, 0.0264], ["Nb", 0.5805, 0.7451, 0.7143], ["Nb", 0.6735, 0.105, 0.8051], ["O", 0.6663, 0.8616, 0.0481], ["O", 0.1291, 0.6626, 0.5708], ["O", 0.3551, 0.3586, 0.6478], ["O", 0.2709, 0.7653, 0.8096], ["Nb", 0.7505, 0.5811, 0.9105], ["O", 0.7734, 0.4956, 0.5852], ["O", 0.7039, 0.6817, 0.7676], ["Nb", 0.4178, 0.1074, 0.9851], ["O", 0.0136, 0.7947, 0.4063], ["O", 0.715, 0.0788, 0.6535], ["O", 0.4099, 0.4997, 0.453], ["O", 0.5041, 0.64, 0.6417], ["Ga", 0.3786, 0.4979, 0.3003], ["O", 0.7, 0.2815, 0.5354], ["O", 0.6963, 0.6782, 0.1924], ["O", 0.2879, 0.8735, 0.2533], ["O", 0.302, 0.5799, 0.677], ["O", 0.0436, 0.2187, 0.3543], ["O", 0.6743, 0.9384, 0.8289], ["O", 0.7477, 0.1217, 0.1284], ["O", 0.0171, 0.1045, 0.0343], ["O", 0.255, 0.4146, 0.8391], ["O", 0.0133, 0.3788, 0.7698], ["O", 0.8707, 0.5108, 0.9709], ["O", 0.8154, 0.7251, 0.9424], ["O", 0.4939, 0.7882, 0.1853]]}, "structure_after_r2scan": {"lattice_angstrom": [[12.387, -0.106, 0.192], [-0.106, 12.121, 0.287], [0.192, 0.287, 11.942]], "sites_fractional": [["O", 0.9381, 0.0096, 0.3356], ["Nb", 0.7487, 0.1549, 0.509], ["Nb", 0.1167, 0.8481, 0.5196], ["O", 0.4967, 0.7691, 0.853], ["Nb", 0.6417, 0.8222, 0.1989], ["O", 0.8109, 0.8411, 0.2461], ["O", 0.2656, 0.8513, 0.4929], ["Nb", 0.022, 0.0847, 0.4258], ["O", 0.7171, 0.462, 0.8076], ["O", 0.9851, 0.118, 0.734], ["Nb", 0.2634, 0.2851, 0.7696], ["O", 0.6197, 0.7909, 0.3803], ["O", 0.1119, 0.8376, 0.6897], ["O", 0.1206, 0.9938, 0.858], ["O", 0.3272, 0.7314, 0.0471], ["Nb", 0.9061, 0.3961, 0.0917], ["O", 0.7654, 0.4198, 0.1577], ["O", 0.3621, 0.949, 0.9299], ["Nb", 0.8633, 0.8554, 0.3814], ["O", 0.3926, 0.2444, 0.0516], ["O", 0.6333, 0.9699, 0.2703], ["Nb", 0.0229, 0.966, 0.7421], ["O", 0.8692, 0.9586, 0.0088], ["O", 0.5357, 0.0976, 0.8933], ["O", 0.5667, 0.4469, 0.6278], ["O", 0.3191, 0.1635, 0.8439], ["O", 0.8359, 0.2927, 0.685], ["O", 0.1575, 0.9991, 0.4077], ["O", 0.887, 0.2702, 0.0256], ["O", 0.7833, 0.1853, 0.3423], ["Nb", 0.7821, 0.8753, 0.9271], ["O", 0.8279, 0.7106, 0.4548], ["Nb", 0.3589, 0.8017, 0.9134], ["O", 0.4603, 0.0604, 0.1217], ["O", 0.5188, 0.4999, 0.2329], ["O", 0.3126, 0.6122, 0.2689], ["O", 0.6238, 0.0862, 0.4378], ["Nb", 0.1814, 0.671, 0.7027], ["O", 0.7825, 0.1273, 0.8896], ["Nb", 0.82, 0.5569, 0.4482], ["O", 0.3638, 0.3417, 0.2639], ["O", 0.2458, 0.0832, 0.0507], ["O", 0.45, 0.9449, 0.4224], ["O", 0.0923, 0.5852, 0.8007], ["O", 0.1782, 0.4349, 0.3546], ["Nb", 0.6596, 0.5262, 0.199], ["Nb", 0.0956, 0.436, 0.8762], ["O", 0.1601, 0.2451, 0.6766], ["O", 0.9024, 0.8957, 0.7951], ["Nb", 0.6937, 0.3793, 0.6816], ["Nb", 0.3102, 0.9581, 0.3633], ["O", 0.0544, 0.4467, 0.0222], ["Nb", 0.1368, 0.1132, 0.9577], ["O", 0.7132, 0.5144, 0.3525], ["O", 0.5877, 0.8634, 0.6058], ["Nb", 0.0492, 0.3803, 0.3703], ["O", 0.3337, 0.1065, 0.3013], ["O", 0.7673, 0.9386, 0.4655], ["Nb", 0.6751, 0.1251, 0.2605], ["O", 0.0203, 0.344, 0.5325], ["O", 0.9104, 0.1522, 0.523], ["O", 0.6477, 0.5514, 0.0216], ["O", 0.1375, 0.2635, 0.9006], ["O", 0.6301, 0.2544, 0.7559], ["Nb", 0.6002, 0.9175, 0.451], ["Nb", 0.4238, 0.4978, 0.605], ["O", 0.56, 0.226, 0.239], ["O", 0.0309, 0.9807, 0.5716], ["Ga", 0.3587, 0.7349, 0.1985], ["O", 0.9793, 0.3734, 0.2254], ["Nb", 0.4114, 0.2143, 0.2062], ["Nb", 0.9786, 0.2669, 0.6654], ["O", 0.9505, 0.5079, 0.3955], ["Ga", 0.8635, 0.1131, 0.0243], ["Nb", 0.5756, 0.7468, 0.7173], ["Nb", 0.6684, 0.1023, 0.8051], ["O", 0.672, 0.8679, 0.0512], ["O", 0.1191, 0.6882, 0.5622], ["O", 0.3679, 0.3628, 0.6696], ["O", 0.2664, 0.7563, 0.8052], ["Nb", 0.7475, 0.5776, 0.91], ["O", 0.7885, 0.4933, 0.5856], ["O", 0.6938, 0.6781, 0.7673], ["Nb", 0.408, 0.0966, 0.9866], ["O", 0.0156, 0.8202, 0.4111], ["O", 0.7085, 0.0829, 0.6509], ["O", 0.4081, 0.4905, 0.4576], ["O", 0.4941, 0.6444, 0.6504], ["Ga", 0.3758, 0.4861, 0.3041], ["O", 0.6974, 0.2887, 0.5317], ["O", 0.6975, 0.6745, 0.1914], ["O", 0.2993, 0.8649, 0.2514], ["O", 0.2919, 0.581, 0.6586], ["O", 0.0713, 0.2167, 0.3606], ["O", 0.6801, 0.9347, 0.8269], ["O", 0.7506, 0.118, 0.1293], ["O", 0.015, 0.1062, 0.0433], ["O", 0.2437, 0.4285, 0.8401], ["O", 0.0008, 0.3744, 0.7783], ["O", 0.8648, 0.5085, 0.9696], ["O", 0.8073, 0.7236, 0.9395], ["O", 0.5002, 0.7833, 0.1891]]}, "run_times": ["r²SCAN and HSE06 on the channel's crystal in our DFT code (8 atoms): 279 s on 16 vCPUs (AMD EPYC).", "melt and quench of the insulator on the channel with PET-MAD, 10 runs (236 atoms): 868 to 1,286 s each on 16 vCPUs (AMD EPYC).", "r²SCAN relaxation of the stack in our DFT code, 10 runs (236 atoms): 397 to 866 s each on 16 vCPUs (AMD EPYC, Intel Xeon).", "melt, quench and vibrations of the glass with PET-MAD, on its energy's gradient, 6 runs (102 atoms): 3,285 to 3,329 s each on 4 vCPUs (AMD EPYC).", "r²SCAN relaxation of the glass in our DFT code, 6 runs (102 atoms): 168 to 467 s each on 16 vCPUs (AMD EPYC, Intel Xeon).", "levels of the glass in our DFT code, once with HSE06 and twice with dielectric-dependent PBE0, 6 runs (102 atoms): 267 to 766 s each on 16 vCPUs (AMD EPYC, Intel Xeon)."]}